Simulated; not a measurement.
{"formula": "Ba2AsTe5", "space_group": "Cm", "property": "relaxed structure and formation energy", "method": {"name": "r²SCAN+rVV10", "program": "dft"}, "notes": ["A learned potential took the relaxation's first steps, and DFT finished it. No distortion of lower symmetry was looked for, except any that an order of spins or orbitals brings, so the crystal may be unstable against one.", "The values with spin–orbit coupling rest on a further run, with no atom moved. All the others leave it out.", "The hull is built from a list of measured and predicted phases of these elements, in the same method. Most of those were relaxed by a learned potential and then loosely by DFT, which in a few left the potential's cell as it was.", "The states at the Fermi level are averaged over about 0.1 eV.", "A label such as Te1 counts that element's sites, in the structure's order.", "The formation energy is relative to bcc Ba, grey As and trigonal Te.", "Our list of phases has no other structure of this formula, so none was compared."], "structure": {"cell": {"a": 8.738, "b": 11.598, "c": 7.228, "beta": 127.01}, "sites": [["Ba", "4b", 0, 0.2441, 0], ["As", "2a", 0.45, 0, 0.5536], ["Te", "2a", 0.1167, 0, 0.5426], ["Te", "2a", 0.2656, 0, 0.0113], ["Te", "2a", 0.7326, 0, 0.0003], ["Te", "4b", 0.0085, 0.2645, 0.5032]], "relaxed_in": "r²SCAN+rVV10", "before_relaxation": {"source": "a calculated one from the Alexandria database", "space_group": "Cm", "cell": {"a": 8.894, "b": 11.587, "c": 7.354, "beta": 127.15}, "sites": [["Ba", "4b", 0, 0.243, 0], ["As", "2a", 0.4489, 0, 0.555], ["Te", "2a", 0.1136, 0, 0.5421], ["Te", "2a", 0.2694, 0, 0.0163], ["Te", "2a", 0.7343, 0, 0.0036], ["Te", "4b", 0.0075, 0.2644, 0.5016]]}}, "values": {"formation_energy_eV_per_atom": -0.978, "energy_above_hull_meV_per_atom": 102, "cohesive_energy_eV_per_atom": 3.48, "band_gap_eV": 0.0, "states_at_fermi_level_per_eV_per_atom": 0.28, "unenhanced_sommerfeld_coefficient_mJ_per_K2_per_mol_of_atoms": 0.65, "density_g_per_cm3": 5.61, "volume_Å3_per_atom": 36.55, "magnetic_order": "none", "formation_energy_with_spin_orbit_eV_per_atom": -0.976, "band_gap_with_spin_orbit_eV": 0.0, "states_at_fermi_level_with_spin_orbit_per_eV_per_atom": 0.28, "dimensions_of_bonding": 3, "is_polar": true, "nearest_neighbours_Å": {"As–Te": 2.63, "Te–Te": 2.8, "Ba–Te": 3.57}, "neighbours": {"Ba": "8 Te at 3.57 to 3.68 Å [BaTe₈ cube; 1 more Te at 4.20 Å]", "As": "5 Te (4 at 2.63 to 2.87 and 1 at 3.22 Å)", "Te1": "4 Te (1 at 2.80, 2 at 3.17 and 1 at 3.28 Å) and 1 As at 2.87 Å", "Te2": "1 Te at 2.80 Å, 1 As at 3.22 Å (Te–Te–As 178°) and 4 Ba at 3.63 Å", "Te3": "1 As at 2.63 Å, 1 Te at 3.28 Å and 4 Ba (2 at 3.60 and 2 at 3.67 Å)", "Te4": "1 As at 2.84 Å, 1 Te at 3.17 Å (As–Te–Te 170°) and 4 Ba at 3.57 to 3.68 Å"}, "lowest_mixture_of_other_formulas": [{"formula": "BaTe3", "space_group": "P-42_1m", "share_of_atoms": 0.5, "formation_energy_eV_per_atom": -1.085, "structure_is_from": "the Materials Project"}, {"formula": "BaTe2", "space_group": "I4/mcm", "share_of_atoms": 0.375, "formation_energy_eV_per_atom": -1.433, "structure_is_from": "the Materials Project"}, {"formula": "As", "share_of_atoms": 0.125}], "energy_above_that_mixture_meV_per_atom": 102}, "notes_on_the_results": {"notes": ["No moments survive from a start with parallel spins. The first, coarse run had moments, which died in the relaxation."], "on_the_method": {"known_error": "On compounds with a large volume per atom in our tests, it missed measured formation enthalpies by 0.06 eV per atom and volumes by 1.7% on average. Its competing phases and elements may have used any of our builds. Put on one zero, their energies agreed within 0.13 meV per atom in nine of ten, but about one magnetic run in fifty ended in another state."}}, "run_times": {"relaxation_and_ground_state": ["The learned potential PET-MAD, first guess at the structure, which DFT may not use (8 atoms): 14 s on 4 vCPUs (AMD EPYC).", "r²SCAN+rVV10 single point, 2 runs (8 atoms): 16 s (36 k-points, spin-polarised) and 19 s (105 k-points, light settings) on 4 vCPUs (AMD EPYC).", "r²SCAN+rVV10 single point (8 atoms, 105 k-points, spin-polarised, light settings): 11 s on 16 vCPUs (AMD EPYC).", "r²SCAN+rVV10 relaxation, 3 runs (8 atoms, 10 steps): from 44 s to 59 s (both of those: 5×5×5 k-mesh, spin-polarised) on 16 vCPUs (AMD EPYC), summing to 2.5 min.", "r²SCAN+rVV10 single point with band energies (8 atoms, 168 k-points, bands at 239 k-points): 34 s on 16 vCPUs (AMD EPYC).", "r²SCAN+rVV10 single point with density of states (8 atoms, 4×4×4 k-mesh, 8×8×8 k-mesh for the density of states): 17 s on 16 vCPUs (AMD EPYC).", "r²SCAN+rVV10+SOC single point with density of states (8 atoms, 4×4×4 k-mesh, 8×8×8 k-mesh for the density of states): 66 s on 16 vCPUs (AMD EPYC).", "Together these used 78 vCPU-minutes."]}}